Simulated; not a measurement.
{"series": "Hyperfine couplings: single H atoms in oxygen vacancies in amorphous InGaZnO₄", "what_changes": "the site", "about": "These values are gathered from the members' own records, and the series may have further members that aren't given here. A pair of members is compared in the methods that have both. The methods disagree on it if two put it in opposite orders, each by more than any stated margin, and it's otherwise too close to tell if one is within that margin. Signs are counted likewise. A percentage is null where the mean size is within the margin. Agreement between methods doesn't show that they're right.", "quantities": [{"quantity": "the standard deviation of the whole ESR pattern at charge 0 (with one electron trapped on metals), in mT", "methods_and_checks": ["Plane-wave PAW DFT in VASP 6.6.1, with the potentials In_d, Ga_d_GW, Zn, O and H, at 450 eV, in a periodic amorphous cell of about 72 metal atoms, made self-consistent at the one k-point (¼, ¼, ¼). Each run begins with a rough one in PBEsol, which in a charged cell gives a BRMIX warning, as it starts from neutral atoms. Every run is a single point at a structure that r²SCAN relaxed in our DFT code, in a cell that a learned potential had quenched. A defect's structure is a minimum from a search about one site. It needn't be the lowest there, nor its charge the stable one. The cell has one defect for about 100 O, and a uniform background cancels any charge. Its O are matched to the perfect film's by the least movement, which also names any vacant site, and a distance from the defect is from the nearest of that site and its H. r²SCAN and LAK are meta-GGAs, and HSE06 is a screened hybrid. A hyperfine coupling, as ESR or ENDOR sees it, is between the cell's one unpaired electron and a nucleus, with the atoms at rest, scalar relativity and no spin–orbit coupling. It has an isotropic (Fermi contact) part and a dipolar one, and its principal values include both. The core's polarisation is included for O, and left out for the metals. The nuclear g-factors are 5.586 for ¹H, −0.758 for ¹⁷O, 1.231 for ¹¹⁵In, 1.344 for ⁶⁹Ga and 0.350 for ⁶⁷Zn, from PySCF's table. An atom's spin is that within its own sphere, so the atoms' spins add up to less than one, and H's small sphere holds only about 37% of a neutral H atom's. The spread is the share of the atoms over which the spin lies, by the participation ratio of their spins' sizes. The pattern's standard deviation is that in field of all the ESR lines together, resolved splittings included, from the couplings of all the cell's In, Ga and H, taken as those isotopes, over all directions, at a g of 2 and in a much greater field. It isn't one line's width, and where one nucleus gives most of it, ESR may see separate lines. In, Ga and Zn count as bonded to O within 2.65, 2.35 and 2.5 Å, and to H within 2.45, 2.2 and 2.25, and H to O within 1.3. Such a form is almost never the stable one, and many sites have none. Of about 2,100, 99% lay over the mean of the two neighbouring charges in HSE06, and a neutral H atom by 1.7 to 3.2 eV. In eight small radicals in r²SCAN, each element's largest principal values were on average within 3% of those of PySCF with all electrons. In another, whose spin lies in a p orbital of O, r²SCAN's isotropic part there was 50% too large, and HSE06's 4%. At a Zn with spin in its d shell, the core's term that is left out can exceed the isotropic coupling. In six defects' cells in r²SCAN, four k-points moved the largest isotropic coupling by at most 3%, though in three the gap closed, so a larger cell, which wasn't tried, might not hold the electron so. LAK's and HSE06's values are at r²SCAN's structure, and would differ at their own. No second code has repeated a film. Against the largest principal values at ten nuclei, of interstitial Zn in ZnSe, H in CaF₂, muonium in MgO and the radicals ZnH, GaO and InO, HSE06's median miss was 5%, with eight within 30%, which passes our bars of 15% and three quarters. r²SCAN's was 5%, and LAK's 6%. But the only Ga and In among them, in GaO and InO, were 46 and 68% too small in HSE06, 30 and 44% in r²SCAN, and 10 and 12% in LAK. We found no measured coupling of a vacancy, or in a film."], "members": [{"member": "cell 1, site 157", "note": "Its form lies over another that a wider search found at its site. Its form relaxes to another structure in HSE06.", "r²SCAN": 36.0, "LAK": 37.0, "HSE06": 38.4}, {"member": "cell 1, site 157, from a later search", "note": "Its form is shallow in r²SCAN, and may ionise in a larger cell.", "r²SCAN": 98.7, "LAK": 103.3, "HSE06": 102.1}, {"member": "cell 1, site 94", "note": "Its form is shallow in r²SCAN, and may ionise in a larger cell. Its form lies over another that a wider search found at its site. Its form is a separate and much higher structure. Its form relaxes to another structure in HSE06.", "r²SCAN": 265.8, "LAK": 258.9, "HSE06": 273.5}, {"member": "cell 2, site 100", "note": "Its form is shallow in r²SCAN, and may ionise in a larger cell.", "r²SCAN": 341.7, "LAK": 341.1, "HSE06": 387.6}, {"member": "cell 2, site 134", "note": "Its form lies over another that a wider search found at its site.", "r²SCAN": 669.2, "LAK": 707.3, "HSE06": 698.5}, {"member": "cell 2, site 136", "note": "Its form lies over another that a wider search found at its site.", "r²SCAN": 789.6, "LAK": 824.8, "HSE06": 818.8}, {"member": "cell 2, site 136, from a later search", "note": "Its form is shallow in r²SCAN, and may ionise in a larger cell.", "r²SCAN": 140.1, "LAK": 151.2, "HSE06": 149.1}, {"member": "cell 2, site 148", "note": "Its form is shallow in r²SCAN, and may ionise in a larger cell. Its form relaxes to another structure in HSE06, and ionises.", "r²SCAN": 674.8, "LAK": 709.2, "HSE06": 725.7}, {"member": "cell 2, site 83", "note": "Its form is shallow in r²SCAN, and may ionise in a larger cell.", "r²SCAN": 132.4, "LAK": 141.7, "HSE06": 138.8}, {"member": "cell 3, site 110", "note": "Its form is shallow in r²SCAN, and may ionise in a larger cell.", "r²SCAN": 538.1, "LAK": 549.9, "HSE06": 582.8}, {"member": "cell 3, site 119"}, {"member": "cell 3, site 145", "note": "Its form lies over another that a wider search found at its site."}, {"member": "cell 3, site 151", "note": "Its form is shallow in r²SCAN, and may ionise in a larger cell.", "r²SCAN": 414.0, "LAK": 425.8, "HSE06": 465.8}, {"member": "cell 3, site 72", "note": "Its form is shallow in r²SCAN, and may ionise in a larger cell.", "r²SCAN": 369.3, "LAK": 375.9, "HSE06": 396.4}, {"member": "cell 4, site 102", "note": "Its form lies over another that a wider search found at its site.", "r²SCAN": 139.8, "LAK": 136.5, "HSE06": 150.3}, {"member": "cell 4, site 136", "note": "Its form is shallow in r²SCAN, and may ionise in a larger cell. Its form lies over another that a wider search found at its site.", "r²SCAN": 242.7, "LAK": 235.7, "HSE06": 254.9}, {"member": "cell 4, site 162", "note": "Its form lies over another that a wider search found at its site. Its form relaxes to another structure in HSE06."}, {"note": "Its form is shallow in r²SCAN, and may ionise in a larger cell.", "r²SCAN": 82.6, "LAK": 86.0, "HSE06": 84.4}, {"member": "cell 4, site 73", "note": "Its form is shallow in r²SCAN, and may ionise in a larger cell.", "r²SCAN": 677.9, "LAK": 699.5, "HSE06": 767.3}, {"member": "cell 4, site 92", "note": "Its form is shallow in r²SCAN, and may ionise in a larger cell. Its form is a separate and much higher structure.", "r²SCAN": 647.8, "LAK": 695.4, "HSE06": 698.3}, {"member": "cell 5, site 159", "note": "Its form is shallow in r²SCAN, and may ionise in a larger cell.", "r²SCAN": 130.7, "LAK": 138.0, "HSE06": 133.5}, {"member": "cell 5, site 89", "note": "Its form is shallow in r²SCAN, and may ionise in a larger cell.", "r²SCAN": 426.4, "LAK": 436.8, "HSE06": 464.9}, {"member": "cell 5, site 92", "note": "Its form lies over another that a wider search found at its site."}, {"member": "cell 5, site 96", "note": "Its form is shallow in r²SCAN, and may ionise in a larger cell. Its form lies over another that a wider search found at its site. Its form is a separate and much higher structure.", "r²SCAN": 333.4, "LAK": 336.9, "HSE06": 376.7}, {"member": "cell 6, site 119", "note": "Its form is shallow in r²SCAN, and may ionise in a larger cell. Its form is a separate and much higher structure.", "r²SCAN": 105.6, "LAK": 111.5, "HSE06": 109.4}, {"member": "cell 6, site 131", "note": "Its form lies over another that a wider search found at its site. Its form is a separate and much higher structure.", "r²SCAN": 9.8, "LAK": 8.9, "HSE06": 10.2}, {"member": "cell 6, site 132", "note": "Its form is shallow in r²SCAN, and may ionise in a larger cell.", "r²SCAN": 23.2, "LAK": 20.3, "HSE06": 22.5}, {"member": "cell 7, site 105", "note": "Its form is shallow in r²SCAN, and may ionise in a larger cell.", "r²SCAN": 297.5, "LAK": 293.7, "HSE06": 313.5}, {"member": "cell 7, site 117", "note": "Its form is shallow in r²SCAN, and may ionise in a larger cell. Its form lies over another that a wider search found at its site.", "r²SCAN": 585.3, "LAK": 617.6, "HSE06": 626.7}, {"member": "cell 7, site 117, from a later search", "note": "Its form is shallow in r²SCAN, and may ionise in a larger cell. Its form relaxes to another structure in HSE06.", "r²SCAN": 476.9, "LAK": 527.8, "HSE06": 544.1}, {"member": "cell 7, site 153", "note": "Its form is shallow in r²SCAN, and may ionise in a larger cell.", "r²SCAN": 587.7, "LAK": 611.7, "HSE06": 646.7}, {"member": "cell 8, site 101", "note": "Its form is shallow in r²SCAN, and may ionise in a larger cell."}, {"member": "cell 8, site 114", "note": "Its form is shallow in r²SCAN, and may ionise in a larger cell.", "r²SCAN": 86.6, "LAK": 89.8, "HSE06": 87.5}, {"member": "cell 8, site 160", "note": "Its form lies over another that a wider search found at its site."}]}, {"quantity": "⁶⁹Ga's isotropic coupling at the metal with the most spin at charge 0 (with one electron trapped on metals), in MHz", "methods_and_checks": ["Plane-wave PAW DFT in VASP 6.6.1, with the potentials In_d, Ga_d_GW, Zn, O and H, at 450 eV, in a periodic amorphous cell of about 72 metal atoms, made self-consistent at the one k-point (¼, ¼, ¼). Each run begins with a rough one in PBEsol, which in a charged cell gives a BRMIX warning, as it starts from neutral atoms. Every run is a single point at a structure that r²SCAN relaxed in our DFT code, in a cell that a learned potential had quenched. A defect's structure is a minimum from a search about one site. It needn't be the lowest there, nor its charge the stable one. The cell has one defect for about 100 O, and a uniform background cancels any charge. Its O are matched to the perfect film's by the least movement, which also names any vacant site, and a distance from the defect is from the nearest of that site and its H. r²SCAN and LAK are meta-GGAs, and HSE06 is a screened hybrid. A hyperfine coupling, as ESR or ENDOR sees it, is between the cell's one unpaired electron and a nucleus, with the atoms at rest, scalar relativity and no spin–orbit coupling. It has an isotropic (Fermi contact) part and a dipolar one, and its principal values include both. The core's polarisation is included for O, and left out for the metals. The nuclear g-factors are 5.586 for ¹H, −0.758 for ¹⁷O, 1.231 for ¹¹⁵In, 1.344 for ⁶⁹Ga and 0.350 for ⁶⁷Zn, from PySCF's table. An atom's spin is that within its own sphere, so the atoms' spins add up to less than one, and H's small sphere holds only about 37% of a neutral H atom's. The spread is the share of the atoms over which the spin lies, by the participation ratio of their spins' sizes. The pattern's standard deviation is that in field of all the ESR lines together, resolved splittings included, from the couplings of all the cell's In, Ga and H, taken as those isotopes, over all directions, at a g of 2 and in a much greater field. It isn't one line's width, and where one nucleus gives most of it, ESR may see separate lines. In, Ga and Zn count as bonded to O within 2.65, 2.35 and 2.5 Å, and to H within 2.45, 2.2 and 2.25, and H to O within 1.3. Such a form is almost never the stable one, and many sites have none. Of about 2,100, 99% lay over the mean of the two neighbouring charges in HSE06, and a neutral H atom by 1.7 to 3.2 eV. In eight small radicals in r²SCAN, each element's largest principal values were on average within 3% of those of PySCF with all electrons. In another, whose spin lies in a p orbital of O, r²SCAN's isotropic part there was 50% too large, and HSE06's 4%. At a Zn with spin in its d shell, the core's term that is left out can exceed the isotropic coupling. In six defects' cells in r²SCAN, four k-points moved the largest isotropic coupling by at most 3%, though in three the gap closed, so a larger cell, which wasn't tried, might not hold the electron so. LAK's and HSE06's values are at r²SCAN's structure, and would differ at their own. No second code has repeated a film. Against the largest principal values at ten nuclei, of interstitial Zn in ZnSe, H in CaF₂, muonium in MgO and the radicals ZnH, GaO and InO, HSE06's median miss was 5%, with eight within 30%, which passes our bars of 15% and three quarters. r²SCAN's was 5%, and LAK's 6%. But the only Ga and In among them, in GaO and InO, were 46 and 68% too small in HSE06, 30 and 44% in r²SCAN, and 10 and 12% in LAK. We found no measured coupling of a vacancy, or in a film."], "members": [{"member": "cell 1, site 157, Ga 26 (3 O)", "note": "Its form lies over another that a wider search found at its site. Its form relaxes to another structure in HSE06.", "r²SCAN": 865.0, "LAK": 895.0, "HSE06": 932.0}, {"member": "cell 1, site 157, from a later search, Ga 47 (3 O)", "note": "Its form is shallow in r²SCAN, and may ionise in a larger cell.", "r²SCAN": 2459.0, "LAK": 2579.0, "HSE06": 2549.0}, {"member": "cell 2, site 136, from a later search, Ga 32 (3 O)", "note": "Its form is shallow in r²SCAN, and may ionise in a larger cell.", "r²SCAN": 3436.0, "LAK": 3748.0, "HSE06": 3691.0}, {"member": "cell 2, site 83, Ga 42 (3 O)", "note": "Its form is shallow in r²SCAN, and may ionise in a larger cell.", "r²SCAN": 3247.0, "LAK": 3511.0, "HSE06": 3431.0}, {"note": "Its form lies over another that a wider search found at its site."}, {"note": "Its form is shallow in r²SCAN, and may ionise in a larger cell.", "r²SCAN": 1987.0, "LAK": 2102.0, "HSE06": 2062.0}, {"member": "cell 5, site 159, Ga 46 (3 O)", "note": "Its form is shallow in r²SCAN, and may ionise in a larger cell.", "r²SCAN": 3193.0, "LAK": 3405.0, "HSE06": 3287.0}, {"note": "Its form is shallow in r²SCAN, and may ionise in a larger cell. Its form is a separate and much higher structure.", "r²SCAN": 2559.0, "LAK": 2742.0, "HSE06": 2681.0}, {"member": "cell 8, site 114, Ga 34 (3 O)", "note": "Its form is shallow in r²SCAN, and may ionise in a larger cell.", "r²SCAN": 2157.0, "LAK": 2240.0, "HSE06": 2182.0}]}, {"quantity": "¹H's isotropic coupling at an H that isn't a hydroxyl's at charge 0 (with one electron trapped on metals), in MHz", "methods_and_checks": ["Plane-wave PAW DFT in VASP 6.6.1, with the potentials In_d, Ga_d_GW, Zn, O and H, at 450 eV, in a periodic amorphous cell of about 72 metal atoms, made self-consistent at the one k-point (¼, ¼, ¼). Each run begins with a rough one in PBEsol, which in a charged cell gives a BRMIX warning, as it starts from neutral atoms. Every run is a single point at a structure that r²SCAN relaxed in our DFT code, in a cell that a learned potential had quenched. A defect's structure is a minimum from a search about one site. It needn't be the lowest there, nor its charge the stable one. The cell has one defect for about 100 O, and a uniform background cancels any charge. Its O are matched to the perfect film's by the least movement, which also names any vacant site, and a distance from the defect is from the nearest of that site and its H. r²SCAN and LAK are meta-GGAs, and HSE06 is a screened hybrid. A hyperfine coupling, as ESR or ENDOR sees it, is between the cell's one unpaired electron and a nucleus, with the atoms at rest, scalar relativity and no spin–orbit coupling. It has an isotropic (Fermi contact) part and a dipolar one, and its principal values include both. The core's polarisation is included for O, and left out for the metals. The nuclear g-factors are 5.586 for ¹H, −0.758 for ¹⁷O, 1.231 for ¹¹⁵In, 1.344 for ⁶⁹Ga and 0.350 for ⁶⁷Zn, from PySCF's table. An atom's spin is that within its own sphere, so the atoms' spins add up to less than one, and H's small sphere holds only about 37% of a neutral H atom's. The spread is the share of the atoms over which the spin lies, by the participation ratio of their spins' sizes. The pattern's standard deviation is that in field of all the ESR lines together, resolved splittings included, from the couplings of all the cell's In, Ga and H, taken as those isotopes, over all directions, at a g of 2 and in a much greater field. It isn't one line's width, and where one nucleus gives most of it, ESR may see separate lines. In, Ga and Zn count as bonded to O within 2.65, 2.35 and 2.5 Å, and to H within 2.45, 2.2 and 2.25, and H to O within 1.3. Such a form is almost never the stable one, and many sites have none. Of about 2,100, 99% lay over the mean of the two neighbouring charges in HSE06, and a neutral H atom by 1.7 to 3.2 eV. In eight small radicals in r²SCAN, each element's largest principal values were on average within 3% of those of PySCF with all electrons. In another, whose spin lies in a p orbital of O, r²SCAN's isotropic part there was 50% too large, and HSE06's 4%. At a Zn with spin in its d shell, the core's term that is left out can exceed the isotropic coupling. In six defects' cells in r²SCAN, four k-points moved the largest isotropic coupling by at most 3%, though in three the gap closed, so a larger cell, which wasn't tried, might not hold the electron so. LAK's and HSE06's values are at r²SCAN's structure, and would differ at their own. No second code has repeated a film. Against the largest principal values at ten nuclei, of interstitial Zn in ZnSe, H in CaF₂, muonium in MgO and the radicals ZnH, GaO and InO, HSE06's median miss was 5%, with eight within 30%, which passes our bars of 15% and three quarters. r²SCAN's was 5%, and LAK's 6%. But the only Ga and In among them, in GaO and InO, were 46 and 68% too small in HSE06, 30 and 44% in r²SCAN, and 10 and 12% in LAK. We found no measured coupling of a vacancy, or in a film."], "members": [{"note": "Its form lies over another that a wider search found at its site. Its form relaxes to another structure in HSE06.", "r²SCAN": 55.0, "LAK": 49.0, "HSE06": 48.0}, {"note": "Its form is shallow in r²SCAN, and may ionise in a larger cell.", "r²SCAN": 151.0, "LAK": 147.0, "HSE06": 139.0}, {"note": "Its form is shallow in r²SCAN, and may ionise in a larger cell. Its form lies over another that a wider search found at its site. Its form is a separate and much higher structure. Its form relaxes to another structure in HSE06.", "r²SCAN": 78.0, "LAK": 80.0, "HSE06": 69.0}, {"note": "Its form is shallow in r²SCAN, and may ionise in a larger cell.", "r²SCAN": 124.0, "LAK": 109.0, "HSE06": 110.0}, {"note": "Its form lies over another that a wider search found at its site.", "r²SCAN": 5.0, "LAK": 4.0, "HSE06": 4.0}, {"note": "Its form lies over another that a wider search found at its site.", "LAK": 34.0, "HSE06": 26.0}, {"note": "Its form is shallow in r²SCAN, and may ionise in a larger cell.", "LAK": 103.0, "HSE06": 89.0}, {"note": "Its form is shallow in r²SCAN, and may ionise in a larger cell. Its form relaxes to another structure in HSE06, and ionises.", "r²SCAN": 36.0, "LAK": 30.0, "HSE06": 28.0}, {"note": "Its form is shallow in r²SCAN, and may ionise in a larger cell.", "r²SCAN": 70.0, "LAK": 69.0, "HSE06": 57.0}, {"note": "Its form is shallow in r²SCAN, and may ionise in a larger cell.", "r²SCAN": 42.0, "LAK": 26.0, "HSE06": 30.0}, {"r²SCAN": 8.0, "LAK": 6.0, "HSE06": 5.0}, {"note": "Its form lies over another that a wider search found at its site.", "r²SCAN": 4.0, "LAK": 4.0, "HSE06": 3.0}, {"note": "Its form is shallow in r²SCAN, and may ionise in a larger cell.", "r²SCAN": 128.0, "LAK": 108.0, "HSE06": 113.0}, {"note": "Its form is shallow in r²SCAN, and may ionise in a larger cell.", "LAK": 13.0, "HSE06": 11.0}, {"note": "Its form lies over another that a wider search found at its site.", "r²SCAN": 13.0, "LAK": 11.0, "HSE06": 9.0}, {"note": "Its form is shallow in r²SCAN, and may ionise in a larger cell. Its form lies over another that a wider search found at its site.", "r²SCAN": 156.0, "LAK": 136.0, "HSE06": 138.0}, {"note": "Its form lies over another that a wider search found at its site. Its form relaxes to another structure in HSE06."}, {"note": "Its form is shallow in r²SCAN, and may ionise in a larger cell.", "r²SCAN": 47.0, "LAK": 43.0, "HSE06": 39.0}, {"note": "Its form is shallow in r²SCAN, and may ionise in a larger cell.", "LAK": 17.0}, {"note": "Its form is shallow in r²SCAN, and may ionise in a larger cell. Its form is a separate and much higher structure.", "r²SCAN": 96.0, "LAK": 87.0, "HSE06": 89.0}, {"note": "Its form is shallow in r²SCAN, and may ionise in a larger cell.", "r²SCAN": 100.0, "LAK": 98.0, "HSE06": 89.0}, {"note": "Its form is shallow in r²SCAN, and may ionise in a larger cell.", "r²SCAN": 165.0, "LAK": 141.0, "HSE06": 158.0}, {"note": "Its form lies over another that a wider search found at its site.", "r²SCAN": 9.0, "LAK": 6.0, "HSE06": 7.0}, {"note": "Its form is shallow in r²SCAN, and may ionise in a larger cell. Its form lies over another that a wider search found at its site. Its form is a separate and much higher structure.", "r²SCAN": 8.0, "LAK": 6.0, "HSE06": 6.0}, {"note": "Its form is shallow in r²SCAN, and may ionise in a larger cell. Its form is a separate and much higher structure.", "r²SCAN": 7.0, "LAK": 6.0, "HSE06": 6.0}, {"note": "Its form lies over another that a wider search found at its site. Its form is a separate and much higher structure.", "r²SCAN": 5.0, "LAK": 5.0, "HSE06": 4.0}, {"note": "Its form is shallow in r²SCAN, and may ionise in a larger cell.", "r²SCAN": 243.0, "LAK": 233.0, "HSE06": 228.0}, {"note": "Its form is shallow in r²SCAN, and may ionise in a larger cell.", "r²SCAN": 83.0, "LAK": 73.0, "HSE06": 68.0}, {"note": "Its form is shallow in r²SCAN, and may ionise in a larger cell. Its form lies over another that a wider search found at its site.", "r²SCAN": 108.0, "LAK": 110.0, "HSE06": 97.0}, {"note": "Its form is shallow in r²SCAN, and may ionise in a larger cell. Its form relaxes to another structure in HSE06.", "r²SCAN": 164.0, "LAK": 157.0, "HSE06": 159.0}, {"note": "Its form is shallow in r²SCAN, and may ionise in a larger cell.", "LAK": 13.0, "HSE06": 12.0}, {"note": "Its form is shallow in r²SCAN, and may ionise in a larger cell."}, {"note": "Its form is shallow in r²SCAN, and may ionise in a larger cell.", "r²SCAN": 245.0, "LAK": 237.0, "HSE06": 230.0}, {"note": "Its form lies over another that a wider search found at its site.", "r²SCAN": 5.0, "LAK": 3.0, "HSE06": 4.0}]}, {"quantity": "¹¹⁵In's isotropic coupling at the metal with the most spin at charge 0 (with one electron trapped on metals), in MHz", "methods_and_checks": ["Plane-wave PAW DFT in VASP 6.6.1, with the potentials In_d, Ga_d_GW, Zn, O and H, at 450 eV, in a periodic amorphous cell of about 72 metal atoms, made self-consistent at the one k-point (¼, ¼, ¼). Each run begins with a rough one in PBEsol, which in a charged cell gives a BRMIX warning, as it starts from neutral atoms. Every run is a single point at a structure that r²SCAN relaxed in our DFT code, in a cell that a learned potential had quenched. A defect's structure is a minimum from a search about one site. It needn't be the lowest there, nor its charge the stable one. The cell has one defect for about 100 O, and a uniform background cancels any charge. Its O are matched to the perfect film's by the least movement, which also names any vacant site, and a distance from the defect is from the nearest of that site and its H. r²SCAN and LAK are meta-GGAs, and HSE06 is a screened hybrid. A hyperfine coupling, as ESR or ENDOR sees it, is between the cell's one unpaired electron and a nucleus, with the atoms at rest, scalar relativity and no spin–orbit coupling. It has an isotropic (Fermi contact) part and a dipolar one, and its principal values include both. The core's polarisation is included for O, and left out for the metals. The nuclear g-factors are 5.586 for ¹H, −0.758 for ¹⁷O, 1.231 for ¹¹⁵In, 1.344 for ⁶⁹Ga and 0.350 for ⁶⁷Zn, from PySCF's table. An atom's spin is that within its own sphere, so the atoms' spins add up to less than one, and H's small sphere holds only about 37% of a neutral H atom's. The spread is the share of the atoms over which the spin lies, by the participation ratio of their spins' sizes. The pattern's standard deviation is that in field of all the ESR lines together, resolved splittings included, from the couplings of all the cell's In, Ga and H, taken as those isotopes, over all directions, at a g of 2 and in a much greater field. It isn't one line's width, and where one nucleus gives most of it, ESR may see separate lines. In, Ga and Zn count as bonded to O within 2.65, 2.35 and 2.5 Å, and to H within 2.45, 2.2 and 2.25, and H to O within 1.3. Such a form is almost never the stable one, and many sites have none. Of about 2,100, 99% lay over the mean of the two neighbouring charges in HSE06, and a neutral H atom by 1.7 to 3.2 eV. In eight small radicals in r²SCAN, each element's largest principal values were on average within 3% of those of PySCF with all electrons. In another, whose spin lies in a p orbital of O, r²SCAN's isotropic part there was 50% too large, and HSE06's 4%. At a Zn with spin in its d shell, the core's term that is left out can exceed the isotropic coupling. In six defects' cells in r²SCAN, four k-points moved the largest isotropic coupling by at most 3%, though in three the gap closed, so a larger cell, which wasn't tried, might not hold the electron so. LAK's and HSE06's values are at r²SCAN's structure, and would differ at their own. No second code has repeated a film. Against the largest principal values at ten nuclei, of interstitial Zn in ZnSe, H in CaF₂, muonium in MgO and the radicals ZnH, GaO and InO, HSE06's median miss was 5%, with eight within 30%, which passes our bars of 15% and three quarters. r²SCAN's was 5%, and LAK's 6%. But the only Ga and In among them, in GaO and InO, were 46 and 68% too small in HSE06, 30 and 44% in r²SCAN, and 10 and 12% in LAK. We found no measured coupling of a vacancy, or in a film."], "members": [{"member": "cell 1, site 94, In 2 (4 O)", "note": "Its form is shallow in r²SCAN, and may ionise in a larger cell. Its form lies over another that a wider search found at its site. Its form is a separate and much higher structure. Its form relaxes to another structure in HSE06.", "r²SCAN": 2443.0, "LAK": 2417.0, "HSE06": 2536.0}, {"member": "cell 2, site 100, In 7 (4 O and 1 H)", "note": "Its form is shallow in r²SCAN, and may ionise in a larger cell.", "r²SCAN": 3255.0, "LAK": 3257.0, "HSE06": 3700.0}, {"member": "cell 2, site 134, In 22 (3 O)", "note": "Its form lies over another that a wider search found at its site.", "r²SCAN": 6518.0, "LAK": 6890.0, "HSE06": 6805.0}, {"member": "cell 2, site 136, In 7 (4 O)", "note": "Its form lies over another that a wider search found at its site.", "r²SCAN": 7693.0, "LAK": 8037.0, "HSE06": 7978.0}, {"member": "cell 2, site 148, In 5 (4 O)", "note": "Its form is shallow in r²SCAN, and may ionise in a larger cell. Its form relaxes to another structure in HSE06, and ionises.", "r²SCAN": 6574.0, "LAK": 6909.0, "HSE06": 7071.0}, {"member": "cell 3, site 110, In 4 (3 O and 1 H)", "note": "Its form is shallow in r²SCAN, and may ionise in a larger cell.", "r²SCAN": 5068.0, "LAK": 5196.0, "HSE06": 5492.0}, {"member": "cell 3, site 151, In 9 (4 O and 1 H)", "note": "Its form is shallow in r²SCAN, and may ionise in a larger cell.", "r²SCAN": 4009.0, "LAK": 4129.0, "HSE06": 4511.0}, {"member": "cell 3, site 72, In 13 (5 O)", "note": "Its form is shallow in r²SCAN, and may ionise in a larger cell.", "r²SCAN": 3571.0, "LAK": 3643.0, "HSE06": 3836.0}, {"member": "cell 4, site 102, In 0 (4 O)", "note": "Its form lies over another that a wider search found at its site.", "r²SCAN": 1331.0, "LAK": 1299.0, "HSE06": 1437.0}, {"member": "cell 4, site 136, In 21 (5 O)", "note": "Its form is shallow in r²SCAN, and may ionise in a larger cell. Its form lies over another that a wider search found at its site.", "r²SCAN": 1898.0, "LAK": 1823.0, "HSE06": 1970.0}, {"note": "Its form lies over another that a wider search found at its site. Its form relaxes to another structure in HSE06.", "r²SCAN": 2115.0, "LAK": 2123.0}, {"member": "cell 4, site 73, In 13 (4 O)", "note": "Its form is shallow in r²SCAN, and may ionise in a larger cell.", "r²SCAN": 6598.0, "LAK": 6812.0, "HSE06": 7473.0}, {"member": "cell 4, site 92, In 16 (3 O)", "note": "Its form is shallow in r²SCAN, and may ionise in a larger cell. Its form is a separate and much higher structure.", "r²SCAN": 6283.0, "LAK": 6752.0, "HSE06": 6780.0}, {"member": "cell 5, site 89, In 16 (3 O and 1 H)", "note": "Its form is shallow in r²SCAN, and may ionise in a larger cell.", "r²SCAN": 4147.0, "LAK": 4251.0, "HSE06": 4524.0}, {"member": "cell 5, site 96, In 11 (5 O)", "note": "Its form is shallow in r²SCAN, and may ionise in a larger cell. Its form lies over another that a wider search found at its site. Its form is a separate and much higher structure.", "r²SCAN": 3241.0, "LAK": 3278.0, "HSE06": 3667.0}, {"member": "cell 7, site 105, In 20 (5 O)", "note": "Its form is shallow in r²SCAN, and may ionise in a larger cell.", "r²SCAN": 2542.0, "LAK": 2526.0, "HSE06": 2696.0}, {"member": "cell 7, site 117, In 2 (4 O)", "note": "Its form is shallow in r²SCAN, and may ionise in a larger cell. Its form lies over another that a wider search found at its site.", "r²SCAN": 5699.0, "LAK": 6016.0, "HSE06": 6105.0}, {"member": "cell 7, site 117, from a later search, In 2 (3 O and 1 H)", "note": "Its form is shallow in r²SCAN, and may ionise in a larger cell. Its form relaxes to another structure in HSE06.", "r²SCAN": 4629.0, "LAK": 5133.0, "HSE06": 5292.0}, {"member": "cell 7, site 153, In 3 (4 O)", "note": "Its form is shallow in r²SCAN, and may ionise in a larger cell.", "r²SCAN": 5720.0, "LAK": 5957.0, "HSE06": 6299.0}, {"note": "Its form is shallow in r²SCAN, and may ionise in a larger cell."}]}, {"quantity": "⁶⁷Zn's isotropic coupling at the metal with the most spin at charge 0 (with one electron trapped on metals), in MHz", "methods_and_checks": ["Plane-wave PAW DFT in VASP 6.6.1, with the potentials In_d, Ga_d_GW, Zn, O and H, at 450 eV, in a periodic amorphous cell of about 72 metal atoms, made self-consistent at the one k-point (¼, ¼, ¼). Each run begins with a rough one in PBEsol, which in a charged cell gives a BRMIX warning, as it starts from neutral atoms. Every run is a single point at a structure that r²SCAN relaxed in our DFT code, in a cell that a learned potential had quenched. A defect's structure is a minimum from a search about one site. It needn't be the lowest there, nor its charge the stable one. The cell has one defect for about 100 O, and a uniform background cancels any charge. Its O are matched to the perfect film's by the least movement, which also names any vacant site, and a distance from the defect is from the nearest of that site and its H. r²SCAN and LAK are meta-GGAs, and HSE06 is a screened hybrid. A hyperfine coupling, as ESR or ENDOR sees it, is between the cell's one unpaired electron and a nucleus, with the atoms at rest, scalar relativity and no spin–orbit coupling. It has an isotropic (Fermi contact) part and a dipolar one, and its principal values include both. The core's polarisation is included for O, and left out for the metals. The nuclear g-factors are 5.586 for ¹H, −0.758 for ¹⁷O, 1.231 for ¹¹⁵In, 1.344 for ⁶⁹Ga and 0.350 for ⁶⁷Zn, from PySCF's table. An atom's spin is that within its own sphere, so the atoms' spins add up to less than one, and H's small sphere holds only about 37% of a neutral H atom's. The spread is the share of the atoms over which the spin lies, by the participation ratio of their spins' sizes. The pattern's standard deviation is that in field of all the ESR lines together, resolved splittings included, from the couplings of all the cell's In, Ga and H, taken as those isotopes, over all directions, at a g of 2 and in a much greater field. It isn't one line's width, and where one nucleus gives most of it, ESR may see separate lines. In, Ga and Zn count as bonded to O within 2.65, 2.35 and 2.5 Å, and to H within 2.45, 2.2 and 2.25, and H to O within 1.3. Such a form is almost never the stable one, and many sites have none. Of about 2,100, 99% lay over the mean of the two neighbouring charges in HSE06, and a neutral H atom by 1.7 to 3.2 eV. In eight small radicals in r²SCAN, each element's largest principal values were on average within 3% of those of PySCF with all electrons. In another, whose spin lies in a p orbital of O, r²SCAN's isotropic part there was 50% too large, and HSE06's 4%. At a Zn with spin in its d shell, the core's term that is left out can exceed the isotropic coupling. In six defects' cells in r²SCAN, four k-points moved the largest isotropic coupling by at most 3%, though in three the gap closed, so a larger cell, which wasn't tried, might not hold the electron so. LAK's and HSE06's values are at r²SCAN's structure, and would differ at their own. No second code has repeated a film. Against the largest principal values at ten nuclei, of interstitial Zn in ZnSe, H in CaF₂, muonium in MgO and the radicals ZnH, GaO and InO, HSE06's median miss was 5%, with eight within 30%, which passes our bars of 15% and three quarters. r²SCAN's was 5%, and LAK's 6%. But the only Ga and In among them, in GaO and InO, were 46 and 68% too small in HSE06, 30 and 44% in r²SCAN, and 10 and 12% in LAK. We found no measured coupling of a vacancy, or in a film."], "members": [{"member": "cell 5, site 92, Zn 62 (3 O)", "note": "Its form lies over another that a wider search found at its site.", "r²SCAN": 344.0, "LAK": 350.0, "HSE06": 344.0}, {"member": "cell 6, site 131, Zn 52 (3 O)", "note": "Its form lies over another that a wider search found at its site. Its form is a separate and much higher structure.", "r²SCAN": 130.0, "LAK": 120.0, "HSE06": 129.0}, {"member": "cell 6, site 132, Zn 71 (3 O)", "note": "Its form is shallow in r²SCAN, and may ionise in a larger cell.", "r²SCAN": 385.0, "LAK": 400.0, "HSE06": 384.0}, {"note": "Its form lies over another that a wider search found at its site.", "r²SCAN": 391.0, "LAK": 403.0, "HSE06": 389.0}], "agreement": {"margin": 10.0, "all methods": {"on_each_member's_sign": {"agree": 4, "disagree": 0}, "on_each_pair's_order": {"agree": 5, "disagree": 0, "too_close_to_tell": 1}}, "LAK against r²SCAN": {"on_each_member's_sign": {"agree": 4, "disagree": 0}, "on_each_pair's_order": {"agree": 5, "disagree": 0, "too_close_to_tell": 1}, "mean_difference": 5.75, "mean_absolute_difference_as_percent_of_the_mean_size": 3.4, "mean_absolute_difference_in_changes_between_members_as_percent_of_their_mean_size": 9.8}, "HSE06 against r²SCAN": {"on_each_member's_sign": {"agree": 4, "disagree": 0}, "on_each_pair's_order": {"agree": 5, "disagree": 0, "too_close_to_tell": 1}, "mean_difference": -1.0, "mean_absolute_difference_as_percent_of_the_mean_size": 0.3, "mean_absolute_difference_in_changes_between_members_as_percent_of_their_mean_size": 0.7}}}]}